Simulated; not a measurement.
{"property": "XPS core-level shifts at a defect", "host": "rutile SnO₂", "formula": "SnO2", "space_group": "P4_2/mnm", "defect": "Ga on a site of Sn next to a vacancy of O", "symbol": "Ga_Sn–v_O(+1)", "charge": 1, "series": ["Core-level shifts of Ga in rutile SnO₂", "Core-level shifts of the host's atoms around a guest on a site of Sn next to a vacancy of O in rutile SnO₂"], "method": "Every value is calculated by DFT, and not measured, in the plane-wave PAW program VASP 6.6.1. The cell has 120 sites, on a lattice from r²SCAN in our DFT code, with one mean-value k-point, a cutoff of 410 eV, a finer grid for the density than usual and the PAW files Ga_d_GW, O and Sn_d. The start is the lowest state of this charge in an earlier search of many sites, shapes and spins, in r²SCAN and HSE06. Its relaxation is in the meta-GGA r²SCAN, as a closed shell. That state's bonds, charges and core levels are used to choose at most three atoms, within 5.5 Å of the defect. On that structure, r²SCAN, the screened hybrid HSE06 and the GGA PBEsol give each one's binding energy as the difference of two total energies (ΔSCF), without and with a whole core hole. Its electron leaves the cell, the valence electrons relax, and the atoms and the other core electrons are held. The hole has no spin, and there is no spin–orbit coupling. Such an energy holds a constant of the PAW file, so only its shift is given, from a reference in the same supercell. Our own code aligns each cell with the perfect one by its far atoms' core levels, and takes out the potential of a charged defect's images, as Kumagai and Oba's point charges (Phys. Rev. B 89, 195205) in the crystal's calculated static permittivity. Bader charges are from critic2, with the smooth valence density summed in the whole density's basins, so they can differ from all-electron ones. The warm-ups start from neutral atoms' density, which in a charged cell draws a harmless warning from VASP's mixer (BRMIX).", "definitions": "A positive shift is to a higher binding energy. It's that between two peaks of one sample, with one Fermi level, in the limit of few defects. A defect that moves the Fermi level also moves all the peaks together, which isn't counted. A charged defect's own potential is counted, with no screening by free carriers or by a nearby defect of the other sign. The initial-state part is from the Kohn–Sham core level in the ground state, and the screening part is the rest, which is negative where the electrons screen the hole better than at the reference. The final state is the one that an SCF with a closed shell reached, and there are no satellites, widths or intensities. Few atoms lie beside a dilute defect, so a shift doesn't show that its peak could be seen. A small v is a vacancy.", "lab_check": "This method missed its lab check, whose mark was a mean miss of 25%. On 36 shifts of a host's atom with one or two known bonds changed, r²SCAN's mean miss was 0.63 eV, or 56% of the measured shifts' mean size (59% in HSE06 and 52% in PBEsol). Of the 34 that were measured at 0.3 eV or more, it gave 33 the right sign and 1 almost no shift, but it gave the smaller shift of Si–H in silicon the wrong sign. All are lines of O, C, Si, Ge or As, so no metal's line was checked, and none was measured at a lone defect in a bulk crystal. They are of the same bond at a surface, at an interface or in a film, where its strain, screening and charge differ. Our shift was too large in 13 of the 14 where our defect was charged (mostly O–H), and too small in 15 of the 22 where it was neutral. On 6 shifts between two forms of a guest, mostly in heavily doped or implanted samples, r²SCAN's mean miss was 2.55 eV (89%), with every sign right. Most of that miss is from two shifts in SiO₂ between forms of opposite charge, which it made about 2.5 times too large.", "known_error": "In our tests in r²SCAN, a cell about twice as large moved 35 shifts at 16 charged defects by a mean 0.02 eV (1.5% of their mean size) and at most 0.08, and 12 shifts at 6 neutral ones by a mean 0.04 eV (6%) and at most 0.15, at a deep defect in silicon. A cutoff of 600 eV with harder PAW files for the light elements moved 20 shifts by a mean 0.01 eV (0.7%). Like atoms' core levels in the perfect cells differ by up to 0.04 eV, and mostly by under 0.01, so a shift of under 0.1 eV means little. Searching 61 defects again, with three times the random moves, found a lower state at 7 of their 183 stable charges (4%).", "lines": [{"line": "Ga 2p", "atom": "Ga1", "which": "the defect's own Ga", "neighbours_in_r²SCAN": "5 O at 1.84 to 1.98 Å", "Bader_charge_in_r²SCAN_e": 1.96, "against": "the line of Ga_Sn(-1) in the same crystal", "shift_eV": {"r²SCAN": 0.91, "HSE06": 0.92, "PBEsol": 0.88}, "agreement_between_methods": "The three methods agree on the sign. They span 0.04 eV, or 4% of their mean size.", "parts_in_r²SCAN_eV": {"initial_state": 0.95, "screening": -0.04}, "alignment_and_images_included_in_r²SCAN_eV": 0.57, "reference_sites_in_r²SCAN": [{"neighbours": "6 O at 2.01 Å", "Bader_charge_e": 2.02}]}, {"line": "O 1s", "atom": "O3", "which": "the O whose bonds the defect changes most, or one of several such, which is on or near a site of its own, 2.0 Å from the nearest part of the defect", "neighbours_in_r²SCAN": "1 Ga at 1.98 Å and 2 Sn at 2.06 to 2.07 Å", "Bader_charge_in_r²SCAN_e": -1.28, "against": "the line of O in the perfect crystal", "shift_eV": {"r²SCAN": 0.03, "HSE06": 0.03, "PBEsol": 0.05}, "agreement_between_methods": "The three methods agree that it's within 0.1 eV of zero. They span 0.02 eV.", "parts_in_r²SCAN_eV": {"initial_state": 0.13, "screening": -0.1}, "alignment_and_images_included_in_r²SCAN_eV": 0.14, "reference_sites_in_r²SCAN": [{"neighbours": "3 Sn at 2.06 to 2.07 Å", "Bader_charge_e": -1.29}]}, {"line": "Sn 3d", "atom": "Sn7", "which": "the Sn whose bonds the defect changes most, or one of several such, which is on or near a site of its own, 2.3 Å from the nearest part of the defect", "neighbours_in_r²SCAN": "5 O at 1.97 to 2.04 Å", "Bader_charge_in_r²SCAN_e": 2.49, "against": "the line of Sn in the perfect crystal", "shift_eV": {"r²SCAN": 0.88, "HSE06": 0.93, "PBEsol": 0.82}, "agreement_between_methods": "The three methods agree on the sign. They span 0.11 eV, or 13% of their mean size.", "parts_in_r²SCAN_eV": {"initial_state": 0.97, "screening": -0.09}, "alignment_and_images_included_in_r²SCAN_eV": 0.13, "reference_sites_in_r²SCAN": [{"neighbours": "6 O at 2.06 to 2.07 Å", "Bader_charge_e": 2.58}]}], "structure_in_r²SCAN": {"shape": "One Ga lies 0.31 Å from a 6-fold site of Sn, with 5 O at 1.84 to 1.98 Å. A 3-fold site of O is empty, 2.37 Å from the Ga.", "largest_force_eV_per_Å": 0.03, "triplet_above_the_closed_shell_at_this_structure_and_k_point_eV": 2.34, "nearest_and_most_shifted_atoms": {"columns": "atom, x, y and z (Å from the defect's middle), Bader charge (e), and initial-state shift (eV; Ga 2p, O 1s and Sn 3d) from its own site in the perfect crystal, or for one of the defect's own atoms from its reference", "rows": ["Ga1 -0.836 -0.838 0.000 +1.96 +0.95", "O2 -2.156 -2.125 0.000 -1.29 +0.10", "O3 0.313 -1.467 -1.486 -1.28 +0.13", "O4 0.313 -1.466 1.486 -1.28 +0.13", "O5 -1.471 0.306 1.488 -1.28 +0.12", "O6 -1.472 0.305 -1.489 -1.28 +0.12", "Sn7 1.881 1.867 1.747 +2.49 +0.97", "Sn8 1.881 1.867 -1.746 +2.49 +0.97", "O9 2.596 2.590 0.000 -1.25 +1.16", "O10 0.310 3.143 -1.576 -1.28 +0.63", "O11 0.310 3.143 1.577 -1.28 +0.63", "O12 3.170 0.310 1.582 -1.28 +0.61", "O13 3.170 0.310 -1.581 -1.28 +0.61", "Sn14 -0.614 -0.616 -3.129 +2.57 +0.27", "Sn15 -0.614 -0.616 3.129 +2.57 +0.27", "O16 0.868 0.853 3.193 -1.27 +0.47", "Sn17 4.156 4.171 0.000 +2.56 +0.55"]}, "references": {"Ga_Sn(-1)": "One Ga lies on a 6-fold site of Sn, with 6 O at 2.01 Å."}, "primitive_cell_Å": ["0.0000 0.0000 3.2007", "4.7596 0.0000 0.0000", "0.0000 4.7596 0.0000"], "supercell_matrix": [[-2, 2, -1], [2, -1, -2], [-2, -2, 1]], "nearest_image_Å": 12.4}, "run_times": ["r²SCAN relaxation in VASP, with core levels and a triplet's single point, 2 runs (119 to 120 atoms): 623 to 920 s each on 16 vCPUs (AMD EPYC).", "r²SCAN relaxation of the perfect cell in VASP, with core levels (120 atoms): 289 s on 16 vCPUs (AMD EPYC).", "r²SCAN single point in VASP, and its Bader charges in critic2, 3 runs (119 to 120 atoms): 287 to 395 s each on 16 vCPUs (AMD EPYC, Intel Xeon).", "r²SCAN single points without a core hole and with each, in VASP, from a semilocal warm-up, 4 runs (119 to 120 atoms): 480 to 810 s each on 16 vCPUs (AMD EPYC).", "HSE06 single point without a core hole, in VASP, from a semilocal warm-up, 3 runs (119 to 120 atoms): 809 to 877 s each on 16 vCPUs (AMD EPYC).", "HSE06 single point with a core hole, in VASP, from a semilocal warm-up, 6 runs (119 to 120 atoms): 551 to 1,258 s each on 16 vCPUs (AMD EPYC, Intel Xeon).", "PBEsol single points without a core hole and with each, in VASP, from a semilocal warm-up, 4 runs (119 to 120 atoms): 224 to 545 s each on 16 vCPUs (AMD EPYC).", "PBEsol single point without a core hole, in VASP, from a semilocal warm-up (120 atoms): 115 s on 16 vCPUs (AMD EPYC)."]}